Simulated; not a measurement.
{"formula": "CuAlTeSe", "space_group": "Cc", "property": "Seebeck coefficient against doping and temperature", "of": {"carriers": "electrons"}, "method": {"name": "Boltzmann equation at a constant relaxation time, on r²SCAN's bands with spin–orbit coupling", "program": "The DFT code and BoltzTraP2 26.3.1"}, "notes": ["BoltzTraP2 interpolated the bands from 332 k-points that symmetry leaves distinct, and misses further points near the edges by about 2 meV.", "Each mass is that of one parabolic band with as many electrons and the same conductivity or Seebeck coefficient.", "The values without an axis are for grains of all orientations side by side. In so low a symmetry the axes are the conductivity's principal ones, which are found anew at each doping and temperature.", "While one sign of carrier conducts, the coefficient depends on how the relaxation time changes with energy, and not on its length. The second set of values has scattering in proportion to the density of states, which in doped crystals missed measurements by more, nearly always falling short, and sometimes had the wrong sign.", "Doping only moves the Fermi level in the static crystal's bands, which is crude at 10²¹ per cm³. Phonon drag and polarons are left out, and whether the crystal can be so doped or so heated isn't calculated.", "The remaining notes are on the crystal's structure and ground state.", "r²SCAN puts Cu's and Ag's filled d levels too high, so such a compound's gap is typically 0.6 to 1.1 eV too narrow, and can close."], "caution": "Some of these results are doubtful; see the notes after them.", "values": {"net_doping_per_cm3": [1e+18, 1e+19, 1e+20, 1e+21], "seebeck_coefficient_microvolt_per_K": {"300 K": [-249, -91, -53, null], "600 K": [-345, -168, -113, null], "900 K": [-444, -265, -178, null]}, "seebeck_coefficient_with_scattering_by_density_of_states_microvolt_per_K": {"300 K": [-199, -54, 54, null], "600 K": [-283, -106, 24, null], "900 K": [-345, -158, -11, null]}, "seebeck_coefficient_by_axis_microvolt_per_K": {"best conducting": {"300 K": [-250, -92, -53, null], "600 K": [-346, -170, -113, null], "900 K": [-445, -266, -178, null]}, "second": {"300 K": [-249, -91, -52, null], "600 K": [-345, -168, -112, null], "900 K": [-444, -264, -178, null]}, "third": {"300 K": [-248, -91, -53, null], "600 K": [-344, -167, -114, null], "900 K": [-444, -264, -180, null]}}, "conductivity_over_relaxation_time_1e18_per_ohm_m_s": {"300 K": [0.18, 1.7, 11, null], "600 K": [0.16, 1.5, 9.9, null], "900 K": [0.13, 1.3, 8.8, null]}, "conductivity_over_relaxation_time_by_axis_1e18_per_ohm_m_s": {"best conducting": {"300 K": [0.19, 1.8, 12, null], "600 K": [0.17, 1.6, 11, null], "900 K": [0.14, 1.3, 9.5, null]}, "second": {"300 K": [0.18, 1.6, 10, null], "600 K": [0.16, 1.5, 9.7, null], "900 K": [0.13, 1.2, 8.5, null]}, "third": {"300 K": [0.17, 1.6, 10, null], "600 K": [0.16, 1.5, 9.3, null], "900 K": [0.13, 1.2, 8.3, null]}}, "undoped_seebeck_coefficient_microvolt_per_K": {"900 K": -587}, "undoped_seebeck_coefficient_with_scattering_by_density_of_states_microvolt_per_K": {"900 K": -812}, "undoped_seebeck_coefficient_by_axis_microvolt_per_K": {"best conducting": {"900 K": -569}, "second": {"900 K": -579}, "third": {"900 K": -614}}, "undoped_conductivity_over_relaxation_time_1e18_per_ohm_m_s": {"900 K": 0.00053}, "undoped_conductivity_over_relaxation_time_by_axis_1e18_per_ohm_m_s": {"best conducting": {"900 K": 0.00056}, "second": {"900 K": 0.00053}, "third": {"900 K": 0.00051}}, "undoped_carriers_of_each_sign_per_cm3": {"900 K": 3300000000000000.0}, "fermi_level_above_the_conduction_band_bottom_eV": {"300 K": [0.0, 0.1, 0.37, null], "600 K": [-0.07, 0.08, 0.32, null], "900 K": [-0.18, 0.01, 0.26, null]}, "conductivity_mass_in_electron_masses": {"300 K": [0.16, 0.17, 0.26, null], "600 K": [0.17, 0.18, 0.28, null], "900 K": [0.21, 0.23, 0.32, null]}, "seebeck_mass_in_electron_masses": {"300 K": [0.15, 0.15, 0.38, null], "600 K": [0.16, 0.17, 0.45, null], "900 K": [0.23, 0.26, 0.57, null]}, "highest_power_factor_over_relaxation_time_1e10_W_per_m_K2_s": {"300 K": 12, "600 K": 45, "900 K": 83}, "doping_at_that_power_factor_per_cm3": {"300 K": 5e+20, "600 K": 6e+20, "900 K": 8e+20}, "seebeck_coefficient_at_that_power_factor_microvolt_per_K": {"300 K": -61, "600 K": -108, "900 K": -134}, "with_a_coefficient_of_at_least_100_microvolt_per_K": {"highest_power_factor_over_relaxation_time_1e10_W_per_m_K2_s": {"300 K": 1.5}, "doping_at_that_power_factor_per_cm3": {"300 K": 5e+18}, "seebeck_coefficient_at_that_power_factor_microvolt_per_K": {"300 K": -133}}, "gap_of_these_bands_eV": 1.46}, "structure": {"cell": {"a": 8.228, "b": 8.225, "c": 7.037, "beta": 124.99}, "sites": [["Cu", "4a", 0, 0.1375, 0], ["Al", "4a", 0.0245, 0.3869, 0.499], ["Te", "4a", 0.1355, 0.1218, 0.7498], ["Se", "4a", 0.1385, 0.3758, 0.2491]], "relaxed_in": "r²SCAN", "starting_structure": "a calculated one from the Open Quantum Materials Database"}, "ground_state": {"method": "r²SCAN", "program": "dft", "energy_above_hull_meV_per_atom": 16, "magnetic_order": "none"}, "notes_on_the_results": {"notes": ["The bands have a gap of 1.46 eV, against a gap of 1.51 eV without spin–orbit coupling.", "Within 0.3 eV of their bottom, the conduction bands have minima at Γ (one valley).", "The undoped values hang on the gap, and the coefficient above all on the assumption that electrons and holes have the same relaxation time. At 900 K they hold only for a perfect crystal, since a real one's defects can outnumber so few carriers. At 900 K the coefficient can be tens of μV/K off, since the sums count no state over 18 kT from the Fermi level. At 300 and 600 K the gap is too wide for the sums to give them.", "A null Seebeck coefficient at one doping is where the Fermi level would lie over 0.5 eV beyond the gap, which wasn't calculated.", "The highest power factor is sought among the dopings of 10¹⁷ to 10²¹ per cm³ that give the coefficient the carriers' own sign, and leave the Fermi level within 0.5 eV of the gap. At 300, 600 and 900 K it is still rising at one of those limits. At 300 K its coefficient is under 100 μV/K in size, so the carriers' own conduction of heat would leave a poor thermoelectric."], "on_the_method": {"known_error": "In our only tests with gaps over 1 eV in r²SCAN, on three oxides and TiCoSb, whose gaps reach 2.2 eV, it fell short of all 14 measured coefficients, typically by a third."}}, "run_times": {"this_property": ["r²SCAN+SOC single point with band energies, 4 runs (8 atoms, 60 k-points): from 32 s (bands at 96 k-points) to 50 s (bands at 172 k-points) on 16 vCPUs, summing to 2.7 min.", "BoltzTraP2, band interpolation and Boltzmann transport (8 atoms, 18 bands, 332 irreducible k-points): 24 s on 4 vCPUs (Intel Xeon).", "BoltzTraP2, band interpolation and search for valleys (8 atoms, 18 bands, 332 irreducible k-points): 20 s on 4 vCPUs (Intel Xeon).", "Together these used 46 vCPU-minutes."]}}